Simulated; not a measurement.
{"material": "amorphous SiO₂/largely crystalline HfO₂ with an oxide layer of 50% V and 50% Zr", "family": "dipole layers between amorphous silica and largely crystalline hafnia", "design": {"dopant": "V", "codopant": "Zr", "share": 50}, "added_cations_1e14_per_cm2": {"V": 3.63, "Zr": 3.63}, "method": "Learned potentials made this structure. NEP89 quenched the two films, and PET-MAD relaxed them, and then, with every mass set to 25 u, melted the middle of the stack at 5000 K, held it at 3200 K for 4.5 ps, cooled it to 1400 K in 9 ps and then to 100 K, and relaxed it. r²SCAN at 500 eV (PAW, Γ point, dipole correction) then relaxed it for up to 12 steps, towards 0.12 eV/Å. Atoms tagged 0 stayed where the potentials put them, and those tagged 2 moved as one body. The undoped stacks' and crystalline oxides' values were calculated beforehand in the DFT code, with the same PAW files. A threshold shift is the vacuum step of a blank, which is the same stack with a layer of HfO₂, less this stack's.", "check_against_measurements": "This method missed its check: for six elements, differences between mean shifts were 0.32 V off, where 0.25 was allowed and predicting no change gives 0.44. That supports a large change's direction, and not its size. The other quantities are unchecked. No measured shift was compared for V. No measured shift was compared for Zr.", "limits": "There is no silicon channel, gate metal or fixed charge, and the layer was put at the interface by hand. The potentials have no explicit long-range electrostatics. PET-MAD's energies favour large dipoles more than r²SCAN's do, so it probably exaggerates differences between layers. The slab's free faces can set its gap. The melt's height is fixed by an assumed volume for each oxide, which the added thickness mostly repeats.", "note": "This is one small glass. Its step scatters from glass to glass by 0.6 to 1.2 V, depending on the layer, so only the mean of many is a prediction. A state's shares are as the DFT code divides it among the atoms, and another division would give other shares.", "zero_of_the_shifts": "The blank only adds HfO₂ to HfO₂, which should shift nothing, yet its vacuum step lies 0.26 ± 0.05 V from that of the stack with no layer, for an unknown cause. So the zero of these shifts is unsure by about that much, and those from the blank were mostly more negative than the measured ones. This layer's mean shift is negative from the blank and positive from the stack with no layer, so the calculation doesn't show which way it moves a threshold.", "threshold_shift_of_all_cells_V": {"mean": -0.211, "standard_error": 0.069, "cells": 127, "mean_from_the_stack_with_no_layer": 0.052}, "r2SCAN": {"vacuum_step_hafnia_less_silica_eV": -1.648, "slab_gap_eV": 2.05, "highest_filled_state_shares": {"Si": 0.01, "O": 0.94, "Hf": 0.03, "V": 0.01, "Zr": 0.01}, "lowest_empty_state_shares": {"Si": 0.0, "O": 0.23, "Hf": 0.03, "V": 0.74, "Zr": 0.0}, "threshold_shift_V": -0.434, "largest_force_left_eV_per_angstrom": 0.065, "dopants": {"V": {"effective_coordination_number": 4.23, "oxygen_bond_angstrom": 1.748, "share_of_its_oxygens_on_Si": 0.28, "share_of_its_oxygens_on_Hf": 0.5}, "Zr": {"effective_coordination_number": 4.69, "oxygen_bond_angstrom": 2.063, "share_of_its_oxygens_on_Si": 0.25, "share_of_its_oxygens_on_Hf": 0.38}}, "Si_O_Si_bridges": 43, "oxygens_on_one_Si": 10, "O_O_bonds": 0}, "structure_from_the_learned_potentials": {"cell_angstrom": [10.5, 10.5, 30.0], "elements": "Si Si Si O O Si O Si O O O O O Si O Si O Si O O O Si O O Si O O O O O Si Si Si O Si Si O Si O O O O Si O Si O O O O O Si Si O O O Si Si O O O Si O O Si O O O O O O O O Hf O O O Hf O O O O O O O O O O O Hf Hf O O O O Hf O Hf Hf Hf Hf Hf O O O O Hf O Hf O Hf Hf O O O O Hf O O Hf O Hf Hf Hf O O Hf Hf O Hf Hf O O O O Hf O O O O O O O O O O O O O O V O O O O Zr O O O O O V Zr V O O O Zr O V Zr", "tags": "10000010011110101010001000001111110011000001101000111111111011110110100012221221221222211111122111212121121212221121112221122111221221211122122111111111111111111111111111", "positions_angstrom": [[3.789, 9.433, 12.015], [4.351, 6.326, 8.997], [2.448, 8.462, 8.149], [2.838, 4.144, 6.308], [7.627, 9.33, 5.451], [5.653, 1.527, 7.898], [4.929, 0.949, 9.208], [7.677, 0.293, 6.145], [6.146, 0.677, 6.579], [0.582, 6.624, 10.664], [2.764, 9.963, 15.828], [3.502, 6.451, 10.407], [3.9, 10.01, 13.525], [7.079, 5.138, 6.251], [3.996, 7.849, 15.021], [1.261, 4.443, 6.558], [2.246, 4.026, 10.441], [0.442, 7.311, 6.499], [3.263, 0.096, 10.99], [1.574, 8.473, 6.765], [0.241, 3.421, 5.757], [9.214, 2.897, 6.074], [1.753, 4.89, 12.946], [8.537, 1.519, 5.414], [8.112, 7.9, 6.081], [5.745, 7.101, 8.839], [7.882, 7.853, 7.702], [10.353, 6.924, 7.95], [1.27, 2.405, 12.305], [0.009, 0.304, 11.455], [9.979, 7.246, 9.539], [9.302, 10.061, 10.654], [4.104, 9.47, 15.023], [0.063, 2.675, 10.051], [7.291, 6.694, 8.691], [4.309, 4.074, 6.987], [5.653, 2.736, 14.276], [3.178, 6.97, 16.087], [3.362, 9.729, 8.496], [4.557, 2.524, 7.299], [8.149, 4.062, 5.689], [8.451, 0.153, 7.563], [8.473, 1.536, 8.431], [9.762, 8.855, 9.711], [3.371, 0.574, 9.439], [7.405, 5.312, 7.843], [1.699, 8.371, 9.555], [3.285, 7.091, 8.063], [7.002, 2.208, 8.501], [9.685, 7.836, 5.646], [4.133, 3.013, 14.013], [2.267, 3.644, 12.004], [8.457, 6.615, 9.836], [2.655, 8.229, 11.972], [2.634, 3.28, 19.017], [10.422, 1.946, 11.528], [1.935, 4.78, 14.56], [8.696, 0.863, 9.885], [3.768, 3.197, 12.431], [4.376, 4.826, 8.422], [2.109, 7.312, 10.728], [5.361, 9.014, 11.787], [1.883, 6.273, 15.329], [1.403, 3.214, 9.316], [0.984, 4.418, 8.178], [2.318, 1.807, 9.035], [3.478, 4.313, 14.75], [9.368, 2.627, 7.671], [4.189, 5.791, 16.575], [7.318, 6.586, 5.516], [1.026, 5.926, 5.921], [5.529, 4.662, 6.061], [1.2, 9.999, 20.437], [3.705, 6.441, 22.763], [6.192, 1.195, 24.522], [3.705, 9.94, 22.765], [6.516, 2.934, 20.455], [6.235, 6.441, 22.565], [0.988, 6.437, 22.586], [9.098, 2.424, 12.284], [6.192, 4.692, 24.52], [3.393, 1.187, 24.583], [2.536, 10.103, 18.866], [8.632, 8.189, 24.586], [0.947, 4.688, 24.542], [6.192, 8.197, 24.515], [8.962, 2.934, 22.771], [4.996, 4.724, 21.0], [6.4, 9.885, 20.372], [3.722, 8.437, 18.938], [2.356, 8.224, 20.499], [10.364, 4.691, 20.844], [8.612, 3.2, 15.145], [6.234, 9.948, 22.561], [2.244, 6.438, 24.166], [3.799, 1.608, 17.221], [1.357, 6.464, 20.509], [9.03, 4.718, 19.253], [10.08, 1.186, 23.066], [9.049, 1.191, 19.023], [7.485, 9.939, 24.15], [0.115, 6.498, 18.876], [0.989, 9.939, 22.585], [5.481, 5.615, 18.881], [2.427, 4.63, 20.98], [2.244, 2.936, 24.165], [6.927, 6.906, 16.028], [10.077, 4.686, 23.068], [5.056, 8.094, 20.698], [7.485, 6.439, 24.153], [2.244, 9.938, 24.166], [8.961, 9.937, 22.769], [10.38, 8.114, 20.917], [2.338, 1.284, 20.682], [6.237, 2.937, 22.563], [1.15, 2.946, 20.466], [4.988, 3.075, 19.182], [7.55, 1.062, 20.422], [7.485, 2.935, 24.152], [3.392, 8.188, 24.582], [4.823, 4.69, 23.046], [10.062, 2.911, 16.573], [6.518, 6.465, 20.47], [0.989, 2.932, 22.584], [3.708, 2.939, 22.767], [9.108, 8.202, 19.215], [3.818, 1.299, 19.273], [6.6, 4.586, 16.679], [4.822, 8.192, 23.044], [4.824, 1.19, 23.046], [7.584, 4.725, 20.79], [0.948, 8.19, 24.543], [8.631, 4.685, 24.584], [10.219, 9.957, 19.086], [10.078, 8.188, 23.068], [7.391, 4.726, 13.439], [10.322, 1.3, 20.868], [5.471, 7.887, 17.731], [0.948, 1.19, 24.543], [8.634, 1.185, 24.584], [10.41, 2.94, 18.76], [8.962, 6.438, 22.774], [3.391, 4.69, 24.581], [9.637, 6.399, 14.967], [7.922, 3.054, 18.973], [9.26, 8.098, 17.105], [7.173, 8.986, 14.192], [2.462, 7.712, 17.316], [3.093, 6.129, 19.222], [2.658, 1.18, 16.097], [8.998, 1.315, 17.085], [9.446, 4.896, 17.129], [1.117, 1.563, 16.594], [4.985, 10.111, 18.958], [7.551, 2.751, 13.507], [6.807, 0.791, 12.851], [8.225, 9.368, 11.654], [5.423, 9.93, 15.834], [5.098, 1.191, 20.936], [3.118, 1.843, 14.58], [6.839, 9.642, 12.694], [0.029, 6.671, 16.663], [5.791, 5.948, 17.189], [7.615, 9.638, 18.508], [7.954, 6.446, 18.943], [0.865, 3.927, 15.356], [8.038, 5.273, 15.186], [7.628, 8.242, 20.683], [3.723, 4.559, 19.677], [6.906, 8.864, 16.633]]}, "structure_after_r2SCAN": {"cell_angstrom": [10.5, 10.5, 30.0], "elements": "Si Si Si O O Si O Si O O O O O Si O Si O Si O O O Si O O Si O O O O O Si Si Si O Si Si O Si O O O O Si O Si O O O O O Si Si O O O Si Si O O O Si O O Si O O O O O O O O Hf O O O Hf O O O O O O O O O O O Hf Hf O O O O Hf O Hf Hf Hf Hf Hf O O O O Hf O Hf O Hf Hf O O O O Hf O O Hf O Hf Hf Hf O O Hf Hf O Hf Hf O O O O Hf O O O O O O O O O O O O O O V O O O O Zr O O O O O V Zr V O O O Zr O V Zr", "tags": "10000010011110101010001000001111110011000001101000111111111011110110100012221221221222211111122111212121121212221121112221122111221221211122122111111111111111111111111111", "positions_angstrom": [[3.628, 9.522, 12.057], [4.351, 6.326, 8.997], [2.448, 8.462, 8.149], [2.838, 4.144, 6.308], [7.627, 9.33, 5.451], [5.653, 1.527, 7.898], [4.911, 0.958, 9.207], [7.677, 0.293, 6.145], [6.146, 0.677, 6.579], [0.571, 6.624, 10.655], [2.465, 10.179, 15.894], [3.487, 6.468, 10.406], [3.528, 10.17, 13.532], [7.079, 5.138, 6.251], [3.629, 8.051, 15.062], [1.261, 4.443, 6.558], [2.112, 4.077, 10.492], [0.442, 7.311, 6.499], [3.178, 0.138, 10.961], [1.574, 8.473, 6.765], [0.241, 3.421, 5.757], [9.214, 2.897, 6.074], [1.501, 5.016, 12.988], [8.537, 1.519, 5.414], [8.112, 7.9, 6.081], [5.745, 7.101, 8.839], [7.882, 7.853, 7.702], [10.353, 6.924, 7.95], [1.065, 2.528, 12.386], [-0.142, 0.383, 11.583], [9.969, 7.263, 9.545], [9.219, 10.085, 10.732], [3.764, 9.67, 15.037], [0.002, 2.667, 10.054], [7.291, 6.694, 8.691], [4.309, 4.074, 6.987], [5.446, 2.943, 14.321], [2.784, 7.19, 16.118], [3.362, 9.729, 8.496], [4.557, 2.524, 7.299], [8.149, 4.062, 5.689], [8.451, 0.153, 7.563], [8.473, 1.536, 8.431], [9.726, 8.86, 9.83], [3.344, 0.598, 9.414], [7.405, 5.312, 7.843], [1.671, 8.372, 9.536], [3.285, 7.091, 8.063], [7.002, 2.208, 8.501], [9.685, 7.836, 5.646], [3.916, 3.216, 14.098], [2.056, 3.765, 12.071], [8.454, 6.615, 9.833], [2.586, 8.252, 11.961], [2.156, 3.509, 19.082], [10.257, 2.028, 11.566], [1.651, 4.952, 14.612], [8.658, 0.859, 9.886], [3.562, 3.376, 12.517], [4.376, 4.826, 8.422], [2.086, 7.319, 10.715], [5.228, 9.148, 11.981], [1.53, 6.464, 15.335], [1.352, 3.227, 9.34], [0.984, 4.418, 8.178], [2.3, 1.85, 9.034], [3.205, 4.502, 14.818], [9.368, 2.627, 7.671], [3.777, 6.019, 16.657], [7.318, 6.586, 5.516], [1.026, 5.926, 5.921], [5.529, 4.662, 6.061], [0.743, 10.22, 20.488], [3.211, 6.672, 22.817], [5.698, 1.426, 24.576], [3.211, 10.172, 22.818], [6.044, 3.163, 20.511], [5.74, 6.673, 22.619], [0.493, 6.668, 22.64], [8.904, 2.563, 12.252], [5.697, 4.924, 24.573], [2.898, 1.418, 24.636], [2.078, 10.332, 18.923], [8.138, 8.42, 24.639], [0.452, 4.919, 24.596], [5.698, 8.429, 24.569], [8.467, 3.165, 22.824], [4.513, 4.959, 21.055], [5.938, 10.11, 20.421], [3.282, 8.67, 18.968], [1.894, 8.447, 20.526], [9.884, 4.923, 20.885], [8.315, 3.408, 15.141], [5.74, 10.179, 22.615], [1.75, 6.669, 24.219], [3.389, 1.847, 17.302], [0.882, 6.692, 20.561], [8.555, 4.939, 19.284], [9.585, 1.417, 23.119], [8.577, 1.412, 19.07], [6.991, 10.17, 24.204], [-0.338, 6.731, 18.916], [0.494, 10.17, 22.638], [5.013, 5.861, 18.947], [1.959, 4.86, 21.056], [1.749, 3.168, 24.219], [6.528, 7.106, 16.081], [9.582, 4.917, 23.122], [4.585, 8.319, 20.736], [6.99, 6.67, 24.206], [1.749, 10.17, 24.22], [8.467, 10.168, 22.822], [9.916, 8.331, 20.97], [1.857, 1.511, 20.748], [5.742, 3.168, 22.616], [0.67, 3.174, 20.523], [4.515, 3.317, 19.249], [7.071, 1.289, 20.477], [6.99, 3.166, 24.205], [2.898, 8.419, 24.636], [4.329, 4.922, 23.1], [9.711, 3.11, 16.619], [6.056, 6.702, 20.524], [0.495, 3.164, 22.637], [3.213, 3.171, 22.82], [8.656, 8.427, 19.27], [3.346, 1.529, 19.348], [6.194, 4.814, 16.748], [4.328, 8.423, 23.098], [4.33, 1.422, 23.099], [7.109, 4.958, 20.831], [0.454, 8.421, 24.596], [8.136, 4.916, 24.637], [9.766, 10.184, 19.149], [9.583, 8.42, 23.121], [7.121, 4.924, 13.437], [9.834, 1.54, 20.915], [5.056, 8.125, 17.762], [0.454, 1.421, 24.596], [8.14, 1.416, 24.638], [9.964, 3.166, 18.802], [8.468, 6.669, 22.827], [2.897, 4.921, 24.634], [9.225, 6.613, 15.034], [7.456, 3.271, 19.034], [8.826, 8.307, 17.16], [7.035, 9.162, 14.321], [2.04, 7.942, 17.326], [2.595, 6.338, 19.253], [2.31, 1.395, 16.134], [8.594, 1.556, 17.132], [9.039, 5.106, 17.162], [0.729, 1.734, 16.562], [4.526, 10.346, 19.011], [7.334, 2.954, 13.466], [6.649, 0.929, 12.937], [8.084, 9.465, 11.725], [5.11, 10.126, 15.792], [4.62, 1.421, 20.992], [2.902, 2.035, 14.655], [6.726, 9.78, 12.802], [-0.37, 6.902, 16.707], [5.383, 6.185, 17.262], [7.188, 9.872, 18.571], [7.492, 6.673, 18.982], [0.57, 4.132, 15.434], [7.643, 5.458, 15.238], [7.17, 8.47, 20.74], [3.244, 4.792, 19.742], [6.564, 9.067, 16.661]]}, "run_times": ["melt and quench of 2 cells with the learned potential PET-MAD, 64 runs (170 atoms): 2,926 to 6,431 s each on 4 vCPUs (AMD EPYC, Intel Xeon).", "r²SCAN relaxation, 128 runs (170 atoms): 110 to 1,240 s each on 16 vCPUs (AMD EPYC, Intel Xeon).", "HSE06 single point, 3 runs (170 atoms): 637 to 2,384 s each on 16 vCPUs (AMD EPYC, Intel Xeon)."]}